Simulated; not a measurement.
{"formula": "Co5NiPt4", "space_group": "Pmmm", "property": "relaxed structure and formation energy", "method": {"name": "r²SCAN", "program": "dft", "known_error": "On magnetic metals in our tests, it missed measured formation enthalpies by 0.08 eV per atom and volumes by 2% on average. Its competing phases and elements may have used any of our builds. Put on one zero, their energies agreed within 0.13 meV per atom in nine of ten, but about one magnetic run in fifty ended in another state."}, "notes": ["A learned potential took the relaxation's first steps, and DFT finished it. No distortion of lower symmetry was looked for, except any that an order of spins or orbitals brings, so the crystal may be unstable against one.", "The values with spin–orbit coupling rest on a further run, with no atom moved and the spins started along c. All the others leave it out.", "The hull is built from a list of measured and predicted phases of these elements, in the same method. Most of those were relaxed by a learned potential and then loosely by DFT, which in a few left the potential's cell as it was.", "In our tests the cohesive energies of 22 transition metals missed by 0.4 eV per atom on average, and a compound carries its elements' errors in proportion.", "The states at the Fermi level are averaged over about 0.1 eV.", "A label such as Co1 counts that element's sites, in the structure's order.", "The formation energy is relative to ferromagnetic fcc Co (lower in r²SCAN than its usual form), ferromagnetic fcc Ni and fcc Pt.", "Our list of phases has no other structure of this formula, so none was compared.", "r²SCAN puts the magnetic metals Cr, Fe and Co too low in energy beside many of their compounds, so one that has been made can seem unstable, most of all where that element is among its competing phases. In our tests, the formation energies of CoSb, Co₂P, Zr₂Co, HfCo₂, FeGe, FeSi and Cr₃Si lay about 0.1 to 0.2 eV per atom above measured ones, but those of Pt's alloys with Cr or Fe (CrPt₃, FePt, FePt₃ and Fe₃Pt) lay about as far below.", "r²SCAN can give a metal moments that are too large, or that the real one lacks, and can choose the wrong order."], "structure": {"cell": {"a": 2.652, "b": 3.683, "c": 13.17}, "sites": [["Co", "1a", 0, 0, 0], ["Co", "2q", 0, 0, 0.2039], ["Co", "2q", 0, 0, 0.4111], ["Ni", "1h", 0.5, 0.5, 0.5], ["Pt", "2t", 0.5, 0.5, 0.1028], ["Pt", "2t", 0.5, 0.5, 0.3085]], "relaxed_in": "r²SCAN", "before_relaxation": {"source": "a calculated one from the Alexandria database", "space_group": "Pmmm", "cell": {"a": 2.678, "b": 3.667, "c": 13.311}, "sites": [["Co", "1a", 0, 0, 0], ["Co", "2q", 0, 0, 0.2027], ["Co", "2q", 0, 0, 0.4119], ["Ni", "1h", 0.5, 0.5, 0.5], ["Pt", "2t", 0.5, 0.5, 0.102], ["Pt", "2t", 0.5, 0.5, 0.3082]]}}, "values": {"formation_energy_eV_per_atom": -0.102, "energy_above_hull_meV_per_atom": 29, "cohesive_energy_eV_per_atom": 5.2, "band_gap_eV": 0.0, "states_at_fermi_level_per_eV_per_atom": 0.65, "unenhanced_sommerfeld_coefficient_mJ_per_K2_per_mol_of_atoms": 1.53, "density_g_per_cm3": 14.63, "volume_Å3_per_atom": 12.87, "magnetic_order": "ferromagnetic", "kind_of_order_is_decided_in_this_method": true, "net_moment_μB_per_formula_unit": 12.45, "formation_energy_with_spin_orbit_eV_per_atom": -0.094, "band_gap_with_spin_orbit_eV": 0.0, "states_at_fermi_level_with_spin_orbit_per_eV_per_atom": 0.67, "dimensions_of_bonding": 3, "is_polar": false, "nearest_neighbours_Å": {"Co–Co": 2.34, "Ni–Pt": 2.52, "Co–Pt": 2.63}, "neighbours": {"Co1": "8 Pt at 2.64 Å and 4 Co (2 at 2.65 and 2 at 2.69 Å) [cuboctahedron]", "Co2": "8 Pt (4 at 2.63 and 4 at 2.65 Å) and 4 Co (2 at 2.65, 1 at 2.69 and 1 at 2.73 Å) [cuboctahedron]", "Co3": "4 Co (1 at 2.34, 2 at 2.65 and 1 at 2.73 Å), 4 Ni at 2.55 Å and 4 Pt at 2.64 Å [cuboctahedron]", "Ni": "2 Pt at 2.52 Å, 8 Co at 2.55 Å and 2 Ni at 2.65 Å [cuboctahedron]", "Pt1": "8 Co (4 at 2.63 and 4 at 2.64 Å) and 4 Pt (2 at 2.65 and 2 at 2.71 Å) [cuboctahedron]", "Pt2": "1 Ni at 2.52 Å, 8 Co (4 at 2.64 and 4 at 2.65 Å) and 3 Pt (2 at 2.65 and 1 at 2.71 Å) [cuboctahedron]"}, "lowest_mixture_of_other_formulas": [{"formula": "Co3NiPt4", "space_group": "I4/mmm", "share_of_atoms": 0.6, "formation_energy_eV_per_atom": -0.14, "structure_is_from": "Alexandria"}, {"formula": "Co3Pt", "space_group": "P6_3/mmc", "share_of_atoms": 0.3, "formation_energy_eV_per_atom": -0.117, "structure_is_from": "the Materials Project"}, {"formula": "Co2NiPt", "space_group": "Cmcm", "share_of_atoms": 0.1, "formation_energy_eV_per_atom": -0.117, "structure_is_from": "our own calculations"}], "energy_above_that_mixture_meV_per_atom": 29}, "run_times": {"relaxation_and_ground_state": ["The learned potential PET-OMat, first guess at the structure, which DFT may not use (10 atoms): 13 s on 4 vCPUs (AMD EPYC).", "r²SCAN single point, 12 runs (10 atoms): from 11 s (352 k-points, light settings) to 86 s (352 k-points, spin-polarised, light settings) on 4 vCPUs, summing to 9.4 min.", "r²SCAN single point, 26 runs (spin-polarised): from 8 s (10 atoms, 432 k-points, light settings) to 2.8 min (20 atoms, 192 k-points, light settings) on 16 vCPUs, summing to 21 min.", "r²SCAN relaxation, 4 runs (spin-polarised): from 14 s (10 atoms, 280 k-points, 5 steps) to 84 s (20 atoms, 192 k-points, 9 steps) on 16 vCPUs (AMD EPYC), summing to 2.4 min.", "r²SCAN single point, 2 runs (20 atoms, spin-polarised, light settings): 11 min (192 k-points) and 22 min (216 k-points) on 16 vCPUs (Intel Xeon).", "r²SCAN single point with band energies (10 atoms, 720 k-points, bands at 298 k-points, spin-polarised): 25 s on 16 vCPUs (AMD EPYC).", "r²SCAN single point with density of states (10 atoms, 168 k-points, 1,344-point k-mesh for the density of states, spin-polarised): 13 s on 16 vCPUs (AMD EPYC).", "r²SCAN+SOC single point with density of states (10 atoms, 168 k-points, 1,344-point k-mesh for the density of states): 44 s on 16 vCPUs (AMD EPYC).", "Together these used 16 vCPU-hours."]}}